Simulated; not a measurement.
{"formula": "Zr2TiSnO8", "space_group": "P2", "property": "effective masses", "method": {"name": "r²SCAN without spin–orbit coupling or phonons, as the bare bands' conductivity masses, averaged over each edge's carriers at 300 K", "program": "The DFT code and BoltzTraP2 26.3.1", "known_error": "We have no test on bands as narrow as its holes', whose masses depend strongly on the functional, and whose real carriers often hop as small polarons, while in our tests the electrons' masses of 12 semiconductors were 8% off HSE06's."}, "notes": ["A carrier's mass is the harmonic mean over directions.", "The distance to the next band is the least at one k-point, among the states within 0.1 eV of the edge.", "Coordinates of k are in the reciprocal axes of the conventional cell.", "The remaining notes are on the crystal's structure and ground state.", "In a wide-gap oxide of Ti, V, Nb, Ta, Mo or W, the gap in r²SCAN is typically 0 to 15% below the measured edge of absorption, by our tests."], "structure": {"cell": {"a": 4.824, "b": 5.693, "c": 5.15, "beta": 90.73}, "sites": [["Zr", "1a", 0, 0, 0], ["Zr", "1d", 0.5, 0.1359, 0.5], ["Ti", "1b", 0, 0.6456, 0.5], ["Sn", "1c", 0.5, 0.5064, 0], ["O", "2e", 0.2189, 0.9277, 0.6696], ["O", "2e", 0.2297, 0.7189, 0.1882], ["O", "2e", 0.2558, 0.4471, 0.6658], ["O", "2e", 0.2825, 0.2262, 0.1675]], "relaxed_in": "r²SCAN", "starting_structure": "a calculated one from the Materials Project"}, "values": {"electron_mass_mₑ": 2.5, "electron_masses_by_direction_mₑ": {"at 13° from [10−1]": 1.1, "at 17° from [101]": 3.9, "along b": 14}, "electron_density_of_states_mass_mₑ": 5.4, "effective_density_of_conduction_states_at_300_K_per_cm3": 3.2e+20, "conduction_bottom_at": "near k = (0.19, 0, −0.37)", "distance_to_the_next_conduction_band_eV": 0.46, "hole_mass_mₑ": 3.2, "hole_masses_by_direction_mₑ": {"at 18° from [101]": 2.4, "along b": 3.3, "at 14° from [10−1]": 5.0}, "hole_density_of_states_mass_mₑ": 4.5, "effective_density_of_valence_states_at_300_K_per_cm3": 2.4e+20, "valence_top_at": "Γ", "distance_to_the_next_valence_band_eV": 0.08}, "ground_state": {"method": "r²SCAN", "program": "dft", "energy_above_hull_meV_per_atom": 52, "magnetic_order": "none"}, "run_times": {"this_property": ["r²SCAN single point with band energies, 2 runs (12 atoms, 72 k-points): 8 s (bands at 1 k-point) and 16 s (bands at 111 k-points) on 4 vCPUs (AMD EPYC).", "r²SCAN single point with band energies, 4 runs (12 atoms, 72 k-points): from 11 s (bands at 289 k-points) to 16 s (bands at 266 k-points) on 16 vCPUs (AMD EPYC), summing to 54 s.", "BoltzTraP2, band interpolation and Boltzmann transport (12 atoms, 6 bands, 630 irreducible k-points): 15 s on 4 vCPUs (AMD EPYC).", "Together these used 17 vCPU-minutes."]}}